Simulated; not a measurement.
{"formula": "HoNiP", "space_group": "P6_3/mmc", "property": "Bader charges", "method": {"name": "r²SCAN, with Bader's analysis of the density", "program": "our DFT code", "known_error": "In our tests on ten compounds of lanthanides with 4f in the core, our DFT code's charge on the lanthanide was 0.03 to 0.08 e higher than VASP's, and no other element's differed by more."}, "notes": ["A Bader charge is not an oxidation state: in a salt it's usually smaller, and in an alloy it also counts how the atoms share the space.", "Our own script averages the atoms' charges, and gives any maximum of the density on a bond between two like atoms of a non-metal or metalloid to those atoms.", "Electrons between the atoms, as in an electride, count as an atom's unless the density has a maximum there.", "The remaining notes are on the crystal's structure and ground state.", "Ho is calculated as trivalent, with its 4f electrons held in the core, so their moment and levels are left out. Its PAW file is pslibrary's, regenerated with an added f projector that was set by agreement with VASP."], "structure": {"cell": {"a": 3.863, "c": 15.318}, "sites": [["Ho", "2a", 0, 0, 0], ["Ho", "2b", 0, 0, 0.25], ["Ni", "4f", "1/3", "2/3", 0.1288], ["P", "4f", "1/3", "2/3", 0.6227]], "relaxed_in": "r²SCAN", "starting_structure": "a calculated one from the Open Quantum Materials Database"}, "values": {"mean_charges_e": {"Ho": 1.69, "Ni": -0.47, "P": -1.23}, "mean_basin_volumes_Å3": {"Ho": 15.0, "Ni": 14.6, "P": 19.9}}, "ground_state": {"method": "r²SCAN", "program": "our DFT code", "energy_above_hull_meV_per_atom": 0, "magnetic_order_without_4f_moments": "none"}, "run_times": {"this_property": ["Our DFT code, r²SCAN single point with Bader charges (12 atoms, 676 k-points): 40 s on 4 vCPUs (AMD EPYC)."]}}